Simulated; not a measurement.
{"formula": "KAcSn2Cl8", "space_group": "P-1", "property": "Bader charges", "method": {"name": "r²SCAN+rVV10, with Bader's analysis of the density", "program": "our DFT code", "known_error": "In our tests on over 100 crystals, our DFT code's and VASP's mean charges of an element differed by 0.01 e in the median, and by about 0.3 e at most, in perchlorates, where our DFT code's match a calculation with all the electrons."}, "notes": ["Sites are numbered by element in the order of the structure's list, and are given only where an element's atoms differ by 0.05 e or more.", "A Bader charge is not an oxidation state: in a salt it's usually smaller, and in an alloy it also counts how the atoms share the space.", "Our own script averages the atoms' charges, and gives any maximum of the density on a bond between two like atoms of a non-metal or metalloid to those atoms.", "The values leave out spin–orbit coupling.", "The remaining notes are on the crystal's structure and ground state.", "The gap of a halide in r²SCAN+rVV10 is typically 25 to 35% too narrow, by our tests."], "structure": {"cell": {"a": 6.016, "b": 6.854, "c": 9.271, "alpha": 87.05, "beta": 84.28, "gamma": 89.86}, "sites": [["K", "1a", 0, 0, 0], ["Ac", "1b", 0, 0, 0.5], ["Sn", "2i", 0.5307, 0.5009, 0.2377], ["Cl", "2i", 0.2276, 0.8107, 0.256], ["Cl", "2i", 0.2839, 0.8797, 0.7206], ["Cl", "2i", 0.2583, 0.3617, 0.4642], ["Cl", "2i", 0.2688, 0.355, 0.075]], "relaxed_in": "r²SCAN+rVV10", "starting_structure": "a calculated one from the Alexandria database"}, "values": {"mean_charges_e": {"K": 0.87, "Ac": 2.28, "Sn": 1.34, "Cl": -0.73}, "charges_of_unlike_sites_e": {"Cl1": -0.75, "Cl2": -0.76, "Cl3": -0.72, "Cl4": -0.69}, "mean_basin_volumes_Å3": {"K": 21.5, "Ac": 25.1, "Sn": 26.0, "Cl": 34.4}}, "ground_state": {"method": "r²SCAN+rVV10", "program": "our DFT code", "energy_above_hull_meV_per_atom": 96, "magnetic_order": "none"}, "run_times": {"this_property": ["Our DFT code, r²SCAN+rVV10 single point with Bader charges (12 atoms, 96 k-points): 36 s on 16 vCPUs (Intel Xeon)."]}}